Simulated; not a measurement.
{"formula": "K2O2", "space_group": "Cmce", "property": "relaxed structure and ground state", "method": {"name": "vdW-DF3-opt2", "program": "VASP 6.6.1", "in_general": "The crystal is relaxed with density functional theory in VASP, a plane-wave PAW code, using vdW-DF3-opt2, a nonlocal van der Waals functional, with spin. DFT starts from a learned potential's guess (PET-MAD or PET-OMat) where that lies near the starting structure, and from the starting structure too where the guess goes far. A few collinear magnetic orders are tried wherever a moment survives, and the relaxation keeps the starting symmetry unless such an order lowers it. All this is at 0 K, for perfectly ordered crystals, without zero-point energy, spin–orbit coupling or a Hubbard U. VASP gives the energies, forces and stresses, and our own optimiser moves the atoms and the cell, with the stress corrected for the finite cutoff."}, "notes": ["Its formula, as written here, counts as 2 formula units."], "structure": {"cell": {"a": 6.701, "b": 6.932, "c": 6.411}, "sites": [["K", "8e", 0.25, 0.1596, 0.25], ["O", "8f", 0, 0.0879, 0.5705]], "relaxed_in": "vdW-DF3-opt2", "starting_structure": "a measured one from the Crystallography Open Database", "before_relaxation": {"space_group": "Cmce", "cell": {"a": 6.736, "b": 7.001, "c": 6.479}, "sites": [["K", "8e", 0.25, 0.16, 0.25], ["O", "8f", 0, 0.088, 0.566]]}}, "values": {"volume_Å3_per_atom": 18.61, "density_g_per_cm3": 2.46, "formation_energy_eV_per_atom": -1.238, "band_gap_eV": 2.41, "least_direct_gap_eV": 2.48, "magnetic_order": "none"}, "measured": ["Measured at an unlisted temperature: a = 6.736 Å, b = 7.001 Å and c = 6.479 Å (Wyckoff, Crystal Structures, volume 1, 1963; COD 9008989). The relaxed volume is 2.5% smaller. In the measured cell, the relaxed fractional coordinates put every atom within 0.03 Å of its measured place."], "notes_on_the_results": {"notes": ["Relaxed K₂O₂ (its formula unit is taken as KO): space group Cmce, 8 atoms in the primitive cell, 18.61 Å³ per atom, 2.46 g/cm³", "Neighbours: K has 6 O (2 at 2.66, 2 at 2.68 and 2 at 2.70 Å). O has 1 O at 1.52 Å and 6 K (2 at 2.66, 2 at 2.68 and 2 at 2.70 Å). The shortest K–K distance is 3.35 Å.", "Formation energy: −1.238 eV per atom, from bcc K (space group Im-3m) and O₂ molecules.", "Magnetism: no moments survive from a start with parallel spins.", "Band gap (vdW-DF3-opt2): 2.41 eV, indirect, from the zone-boundary point k = (0, 1, 0) to a point near k = (0, 0.32, 0). The least direct gap is 2.48 eV, at a point near k = (0, 0.33, 0). Here k is in the reciprocal axes of the conventional cell."]}, "run_times": {"this_calculation": ["VASP, vdW-DF3-opt2 single point, 2 runs (8 atoms): 29 s (32 k-points, spin-polarised, light settings) and 32 s (144 k-points) on 16 vCPUs (AMD EPYC).", "The learned potential PET-OMat, finite-difference Hessian to precondition DFT's relaxation (8 atoms): 10 s on 4 vCPUs (AMD EPYC).", "VASP, vdW-DF3-opt2 relaxation (8 atoms, 32 k-points, 3 steps): 48 s on 16 vCPUs (AMD EPYC).", "VASP, vdW-DF3-opt2 single point with band energies (8 atoms, 72 k-points, bands at 104 k-points): 70 s on 16 vCPUs (Intel Xeon).", "Together these used 48 vCPU-minutes."]}}